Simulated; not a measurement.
{"material": "amorphous Ge₀.₉Ti₀.₁O₂ on monolayer WS₂", "family": "amorphous insulators on monolayer channels", "design": {"channel": "WS2", "host": "Ge", "guest": "Ti", "share": 0.1, "nitrogen": 0}, "what": "one cell of amorphous Ge₀.₉Ti₀.₁O₂", "formula": "Ti4Ge34O76", "method": "Quenched from the melt with the learned potential PET-MAD, which also gave the vibrations, and relaxed with its cell in r²SCAN (our DFT code). The gap with vibrations is from one snapshot, so its difference from the gap at rest is noisy. A gap is at Γ. It passes over one filled level for every 20 anions, and up to as many empty ones that are spread over fewer than ten atoms. The optical permittivity is from r²SCAN in VASP.", "check_against_measurements": {"summary": "This method failed its check, against 20 barriers for holes by photoemission on MoS₂ and WS₂ of one or more layers. A change of insulator was 1.31 eV off (root mean square), where 0.5 was allowed and predicting no change gives 1.28. The values were 1.0 eV off, and the worst, one each of TiO₂ and ZnO, 2.5 eV. Three changes of channel on silica were 0.95 eV off, against 0.57. Six conduction edges by internal photoemission were from 0.4 eV too low to 1.4 eV too high. These figures are from before hydrogen was tethered to the anions in the melt. The channel's gap, which the barrier for electrons subtracts, is unchecked, as are the density, the permittivity and the bonds.", "properties": {}}, "caveats": ["By our own rule, a cell is partly crystallised if its cations' strongest Bragg peak is over half a perfect crystal's. Glassy ones have 0.15 to 0.4 of it, and some lie between.", "The hybrid's gaps of these glasses can miss those of real films by about 2 eV either way. Silica's is 9.9 eV against a measured 8.9 (Afanas'ev and Stesmans, 2000)."], "quench_ps": 14.4, "partly_crystallised": false, "density_g_cm3": 3.734, "optical_permittivity_zz": 2.754, "gap_ev": {"r2scan": 3.942, "hse06": 5.169, "dielectric_dependent_pbe0": 7.138, "dielectric_dependent_pbe0_with_vibrations": 6.704}, "cations": {"Ge": {"anions_around": 4.088, "median_bond_angstrom": 1.75}, "Ti": {"anions_around": 5.0, "median_bond_angstrom": 1.839}}, "largest_force_left_ev_angstrom": 0.042, "structure_from_learned_potential": {"lattice_angstrom": [[12.017, 0.0, 0.0], [0.0, 12.017, 0.0], [0.0, 0.0, 12.017]], "sites_fractional": [["O", 0.6548, 0.3341, 0.244], ["Ge", 0.0306, 0.838, 0.0039], ["O", 0.0492, 0.2929, 0.017], ["O", 0.9323, 0.9705, 0.2333], ["Ge", 0.8579, 0.001, 0.1131], ["O", 0.1522, 0.7533, 0.3598], ["O", 0.3175, 0.979, 0.164], ["O", 0.9869, 0.4801, 0.9112], ["Ge", 0.3465, 0.7162, 0.0539], ["O", 0.0838, 0.4651, 0.5793], ["O", 0.9008, 0.9004, 0.016], ["Ge", 0.9641, 0.288, 0.3572], ["O", 0.937, 0.4325, 0.3597], ["Ti", 0.6921, 0.8535, 0.6234], ["O", 0.51, 0.9952, 0.9968], ["O", 0.4175, 0.0816, 0.6061], ["Ge", 0.1723, 0.9761, 0.1741], ["Ge", 0.1618, 0.0025, 0.6422], ["O", 0.2111, 0.7359, 0.7499], ["Ti", 0.7154, 0.4603, 0.5541], ["O", 0.027, 0.6963, 0.9677], ["O", 0.2614, 0.3228, 0.5777], ["O", 0.3953, 0.6065, 0.7097], ["O", 0.3219, 0.1387, 0.0081], ["O", 0.2553, 0.6762, 0.16], ["Ge", 0.3137, 0.7109, 0.65], ["O", 0.8919, 0.1389, 0.082], ["O", 0.8638, 0.4123, 0.6563], ["Ge", 0.9076, 0.0495, 0.596], ["O", 0.7643, 0.7797, 0.731], ["O", 0.278, 0.2033, 0.7835], ["Ge", 0.4445, 0.8358, 0.2722], ["O", 0.6369, 0.5404, 0.4505], ["O", 0.0087, 0.6386, 0.4992], ["O", 0.3156, 0.3742, 0.9544], ["O", 0.5217, 0.9625, 0.2614], ["O", 0.8505, 0.1771, 0.6332], ["Ge", 0.4319, 0.462, 0.9671], ["Ti", 0.6034, 0.6835, 0.4588], ["O", 0.6969, 0.2751, 0.0186], ["O", 0.8691, 0.2533, 0.8555], ["Ge", 0.8683, 0.691, 0.443], ["Ge", 0.7117, 0.7339, 0.8582], ["O", 0.2513, 0.9632, 0.753], ["Ge", 0.9154, 0.5322, 0.254], ["Ge", 0.9598, 0.5322, 0.6173], ["O", 0.9716, 0.6221, 0.7326], ["O", 0.1806, 0.5335, 0.3421], ["O", 0.711, 0.0733, 0.884], ["O", 0.7043, 0.3319, 0.4817], ["O", 0.0196, 0.0092, 0.6792], ["Ge", 0.5317, 0.3238, 0.7705], ["O", 0.3053, 0.8152, 0.9538], ["O", 0.0334, 0.2584, 0.4798], ["Ge", 0.0238, 0.1906, 0.115], ["Ge", 0.9473, 0.6148, 0.8759], ["O", 0.6722, 0.2877, 0.7732], ["O", 0.3809, 0.833, 0.6073], ["O", 0.8388, 0.215, 0.3351], ["Ge", 0.2044, 0.8813, 0.4011], ["Ge", 0.6518, 0.9776, 0.9774], ["O", 0.1156, 0.8524, 0.1206], ["Ge", 0.4688, 0.9491, 0.6117], ["Ge", 0.7005, 0.2556, 0.3577], ["O", 0.572, 0.6992, 0.6077], ["O", 0.5777, 0.9177, 0.7048], ["O", 0.048, 0.2503, 0.2454], ["O", 0.6138, 0.4802, 0.6655], ["O", 0.7935, 0.959, 0.6003], ["O", 0.9426, 0.0458, 0.4542], ["O", 0.0922, 0.8979, 0.888], ["O", 0.1463, 0.9847, 0.3173], ["Ge", 0.6096, 0.0011, 0.3721], ["Ge", 0.5915, 0.3003, 0.1161], ["O", 0.4563, 0.2906, 0.6538], ["O", 0.8314, 0.5771, 0.5467], ["O", 0.0173, 0.6327, 0.2231], ["O", 0.5043, 0.1874, 0.1444], ["O", 0.7365, 0.7599, 0.4833], ["Ge", 0.343, 0.2378, 0.9058], ["O", 0.5186, 0.4211, 0.0774], ["Ge", 0.731, 0.2183, 0.8894], ["Ge", 0.9073, 0.2815, 0.7179], ["O", 0.2055, 0.1284, 0.59], ["Ge", 0.0199, 0.4316, 0.0435], ["O", 0.9332, 0.8188, 0.4133], ["Ge", 0.1544, 0.5849, 0.2057], ["O", 0.347, 0.8714, 0.3743], ["O", 0.1155, 0.0816, 0.0943], ["O", 0.7136, 0.9993, 0.1091], ["O", 0.4888, 0.2391, 0.8851], ["Ge", 0.2198, 0.8499, 0.8402], ["O", 0.052, 0.2807, 0.7102], ["O", 0.4458, 0.784, 0.1359], ["Ge", 0.3302, 0.2042, 0.6439], ["O", 0.2563, 0.6407, 0.5378], ["O", 0.809, 0.6409, 0.913], ["O", 0.3942, 0.6, 0.9825], ["O", 0.8216, 0.6233, 0.3194], ["Ti", 0.4231, 0.0691, 0.0937], ["O", 0.611, 0.1445, 0.3856], ["O", 0.5231, 0.7351, 0.3443], ["Ge", 0.5387, 0.5966, 0.7193], ["O", 0.1683, 0.897, 0.5397], ["O", 0.9007, 0.4561, 0.1299], ["Ge", 0.1482, 0.6346, 0.4438], ["O", 0.5017, 0.4575, 0.8349], ["O", 0.5885, 0.661, 0.8386], ["O", 0.1428, 0.4796, 0.106], ["Ge", 0.1176, 0.3198, 0.5841], ["O", 0.5668, 0.9291, 0.4951], ["O", 0.6786, 0.8391, 0.9494], ["Ge", 0.8829, 0.9462, 0.3676], ["O", 0.7401, 0.9484, 0.3445]]}, "structure_after_r2scan": {"lattice_angstrom": [[12.224, 0.104, -0.081], [0.104, 11.921, -0.129], [-0.081, -0.129, 11.832]], "sites_fractional": [["O", 0.6529, 0.3369, 0.2477], ["Ge", 0.0305, 0.8335, 0.0071], ["O", 0.0524, 0.2864, 0.0093], ["O", 0.9303, 0.9736, 0.2353], ["Ge", 0.8578, 0.001, 0.1116], ["O", 0.1502, 0.7559, 0.3585], ["O", 0.3198, 0.9789, 0.1668], ["O", 0.9861, 0.4752, 0.9027], ["Ge", 0.341, 0.7157, 0.0527], ["O", 0.0833, 0.4608, 0.5823], ["O", 0.9, 0.8927, 0.0181], ["Ge", 0.963, 0.2853, 0.3543], ["O", 0.9365, 0.4315, 0.3577], ["Ti", 0.6922, 0.8584, 0.6258], ["O", 0.512, 0.9987, 0.9963], ["O", 0.4041, 0.0762, 0.5966], ["Ge", 0.1769, 0.9767, 0.1734], ["Ge", 0.1559, 0.0062, 0.6462], ["O", 0.2153, 0.7333, 0.7488], ["Ti", 0.7221, 0.4634, 0.5549], ["O", 0.0293, 0.6892, 0.9739], ["O", 0.2576, 0.3224, 0.5791], ["O", 0.4024, 0.6064, 0.7037], ["O", 0.3235, 0.1399, 0.0135], ["O", 0.2559, 0.6692, 0.1586], ["Ge", 0.3166, 0.7106, 0.6482], ["O", 0.8958, 0.1351, 0.0727], ["O", 0.8668, 0.4183, 0.6606], ["Ge", 0.904, 0.0522, 0.6011], ["O", 0.7622, 0.7812, 0.7335], ["O", 0.2805, 0.2016, 0.7849], ["Ge", 0.441, 0.8385, 0.2728], ["O", 0.6448, 0.5419, 0.447], ["O", 0.0109, 0.6381, 0.4978], ["O", 0.3182, 0.3759, 0.9566], ["O", 0.5177, 0.9648, 0.2617], ["O", 0.8489, 0.182, 0.6392], ["Ge", 0.4324, 0.4632, 0.9659], ["Ti", 0.6078, 0.6857, 0.4555], ["O", 0.6945, 0.2743, 0.0222], ["O", 0.8652, 0.2618, 0.8614], ["Ge", 0.8687, 0.6915, 0.443], ["Ge", 0.7137, 0.7338, 0.8615], ["O", 0.2424, 0.9668, 0.7601], ["Ge", 0.918, 0.5309, 0.2503], ["Ge", 0.9634, 0.534, 0.6164], ["O", 0.9745, 0.6283, 0.7325], ["O", 0.1797, 0.5325, 0.339], ["O", 0.7131, 0.0729, 0.8828], ["O", 0.714, 0.331, 0.4843], ["O", 0.0165, 0.0105, 0.6827], ["Ge", 0.5286, 0.3165, 0.7732], ["O", 0.2983, 0.8192, 0.9574], ["O", 0.0302, 0.2548, 0.4796], ["Ge", 0.025, 0.1864, 0.108], ["Ge", 0.9487, 0.6137, 0.8758], ["O", 0.6674, 0.283, 0.7726], ["O", 0.3815, 0.834, 0.6117], ["O", 0.8396, 0.2139, 0.3267], ["Ge", 0.2046, 0.8834, 0.4019], ["Ge", 0.6517, 0.9824, 0.9777], ["O", 0.1194, 0.8505, 0.1225], ["Ge", 0.4682, 0.9486, 0.6097], ["Ge", 0.7047, 0.2553, 0.357], ["O", 0.574, 0.7039, 0.6057], ["O", 0.5766, 0.924, 0.706], ["O", 0.0469, 0.247, 0.2418], ["O", 0.6206, 0.4845, 0.6642], ["O", 0.7916, 0.9633, 0.6061], ["O", 0.934, 0.0474, 0.4572], ["O", 0.0835, 0.8887, 0.8852], ["O", 0.1493, 0.9895, 0.3182], ["Ge", 0.6113, 0.0004, 0.3708], ["Ge", 0.589, 0.3023, 0.1176], ["O", 0.4541, 0.2839, 0.6535], ["O", 0.836, 0.5797, 0.5464], ["O", 0.0172, 0.6312, 0.2205], ["O", 0.5058, 0.189, 0.1469], ["O", 0.7375, 0.7619, 0.4846], ["Ge", 0.3448, 0.2367, 0.9099], ["O", 0.5173, 0.425, 0.0799], ["Ge", 0.7314, 0.2195, 0.8901], ["Ge", 0.9086, 0.2875, 0.7239], ["O", 0.1965, 0.1322, 0.5935], ["Ge", 0.0207, 0.4265, 0.0364], ["O", 0.9312, 0.8192, 0.4154], ["Ge", 0.1528, 0.5829, 0.2012], ["O", 0.3456, 0.8705, 0.3777], ["O", 0.1176, 0.0767, 0.0876], ["O", 0.7156, 0.0075, 0.1106], ["O", 0.4881, 0.2343, 0.8892], ["Ge", 0.2136, 0.8498, 0.8407], ["O", 0.0505, 0.2789, 0.7151], ["O", 0.4407, 0.7822, 0.1356], ["Ge", 0.327, 0.2036, 0.6427], ["O", 0.2576, 0.6403, 0.5341], ["O", 0.8131, 0.6419, 0.9146], ["O", 0.3935, 0.6032, 0.9745], ["O", 0.8242, 0.6244, 0.3149], ["Ti", 0.4252, 0.0693, 0.0984], ["O", 0.6184, 0.1445, 0.3876], ["O", 0.5237, 0.7382, 0.3422], ["Ge", 0.5434, 0.6011, 0.7151], ["O", 0.1689, 0.8983, 0.5425], ["O", 0.9043, 0.4518, 0.124], ["Ge", 0.1472, 0.6366, 0.4417], ["O", 0.5018, 0.4537, 0.8341], ["O", 0.5934, 0.66, 0.8401], ["O", 0.1416, 0.4754, 0.0996], ["Ge", 0.1158, 0.3132, 0.587], ["O", 0.5677, 0.9298, 0.4942], ["O", 0.6784, 0.8409, 0.954], ["Ge", 0.8785, 0.9457, 0.3676], ["O", 0.7378, 0.9417, 0.3408]]}, "run_times": ["r²SCAN and HSE06 on the channel in our DFT code, 2 runs (3 to 12 atoms): 22 to 28 s each on 16 vCPUs (AMD EPYC, Intel Xeon).", "melt, quench and vibrations of the glass with PET-MAD, 6 runs (114 atoms): 1,868 to 2,656 s each on 4 vCPUs (AMD EPYC).", "r²SCAN relaxation of the glass in our DFT code, 6 runs (114 atoms): 169 to 753 s each on 16 vCPUs (AMD EPYC).", "levels of the glass in our DFT code, once with HSE06 and twice with dielectric-dependent PBE0, 6 runs (114 atoms): 479 to 889 s each on 16 vCPUs (AMD EPYC, Intel Xeon).", "melt and quench of the film with PET-MAD, 16 runs (135 atoms): 2,053 to 2,672 s each on 4 vCPUs (AMD EPYC).", "relaxation of the sheet on the film with PET-MAD and D3, 16 runs (171 atoms): 471 to 652 s each on 4 vCPUs (AMD EPYC).", "r²SCAN+rVV10 relaxation of the stack in our DFT code, 16 runs (171 atoms): 88 to 171 s each on 16 vCPUs (AMD EPYC, Intel Xeon)."]}